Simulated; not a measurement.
{"formula": "ScZr2SnC", "space_group": "P4/mmm", "property": "optical response and colour of a metal", "method": {"name": "r²SCAN", "program": "dft", "known_error": "In our tests on 21 metals, its reflectance near 633 nm missed the measured one by 4 percentage points in the median, but by 19 to 28 in copper, TiN and AuAl₂, and in an earlier test by 38 in VN."}, "notes": ["The spectrum is that of independent particles, without local fields or spin–orbit coupling. The free electrons' damping isn't calculated, but taken as 0.1 eV. The transitions between bands are smeared by 0.1 eV, and their lifetimes, which would smooth peaks and dips, are left out.", "A reflectance is a flat surface's at normal incidence, and the colour is that of its mirror reflection in daylight. They and ε are means over polarisations. The film is free-standing and has that mean ε, and the sunlight is AM1.5G. The sphere is far smaller than the wavelength, and a value for a range is a mean over photon energy. The dip is the lowest clear local minimum from 390 to 750 nm, and its place is only rough.", "The lowest plasmon is taken as the first energy at which ε₁ rises through zero with an ε₂ under 2, or under 5 if that zero is sharp. The strongest peak of energy loss can lie far higher. Over 8 eV ε₁ often grazes zero, so the plasmon can be many eV wide, and another zero could have counted. Its energy hasn't been tested against measurement."], "structure": {"cell": {"a": 4.561, "c": 4.511}, "sites": [["Sc", "1a", 0, 0, 0], ["Zr", "2e", 0, 0.5, 0.5], ["Sn", "1c", 0.5, 0.5, 0], ["C", "1b", 0, 0, 0.5]], "relaxed_in": "r²SCAN", "starting_structure": "a calculated one from the Alexandria database"}, "values": {"unscreened_plasma_energy_of_free_electrons_eV": 3.58, "least_unscreened_plasma_energy_over_polarisations_eV": 3.47, "polarisation_of_plasmon_and_onset": "none, as they are those of the mean ε", "lowest_plasmon_eV": 16.72, "interband_onset_eV": null, "reflectance_percent": {"450 nm": 44, "550 nm": 45, "633 nm": 50, "650 nm": 50}, "permittivity_at_633_nm": {"ε1": 5.6, "ε2": 21}, "dip_in_reflectance": {"wavelength_nm": 490, "reflectance_percent": 40}, "interband_ε2": {"0.5 eV": 20, "0.75 eV": 21, "1 eV": 20, "1.25 eV": 18, "1.5 eV": 18, "2 eV": 20, "3 eV": 19, "5 eV": 11}, "colour_CIELAB": {"L*": 74, "a*": 7, "b*": 2, "C*": 7}, "sunlight_absorbed_by_an_opaque_piece_percent": 51, "daylight_through_a_10_nm_film_percent": 29, "width_of_hyperbolic_range_eV": 0.0, "absorption_of_a_small_sphere_in_water_um2_per_um3": {"400 to 700 nm": 12, "700 to 1350 nm": 5.2}, "mean_interband_ε2_from_800_to_2500_nm": 20}, "ground_state": {"method": "r²SCAN", "program": "dft", "energy_above_hull_meV_per_atom": 116, "magnetic_order": "none"}, "notes_on_the_results": {"notes": ["The free electrons' plasma energy is 3.58 eV (3.5 across c and 3.8 along c). The mean ε₁ first rises through zero at 0.71 eV, but with an ε₂ of 24 that is too damped to count as a plasmon. The lowest zero that is sharp, or has little loss, is the plasmon at 16.72 eV.", "Up to 8 eV, the mean ε₂ of the transitions between bands has a local peak of 19 at 3.0 eV. It is already over 1 at 0.3 eV, the lowest energy that is looked at, so no onset is given. A clear window, in which it stays under 1 just above the plasmon, is looked for only where the plasmon lies under 5 eV.", "At 633 nm, depending on the polarisation, it reflects 51% across c and 49% along c, a contrast of 3 points by the unrounded values.", "Between 0.5 and 5 eV, a small sphere of it in water absorbs with its most prominent peak at 2.31 eV, where its cross-section for each volume is 15 μm² per μm³ and ε is 1.8 + 13i for the polarisation that absorbs most. By 5 eV that cross-section has risen further, to 46. The sphere's plasmon needs ε₁ near −3.5 and a small ε₂.", "From 4.12 eV to 4.80 eV, ε₁ is negative for one polarisation and positive for another, and that is the widest of several such stretches. But to count as hyperbolic it has to be larger in size than ε₂ in both, and no such range is 0.05 eV wide. Within that stretch it comes nearest at 4.40 eV, where ε is 1.8 + 10i across c and −2.8 + 9.8i along c."]}, "run_times": {"this_property": ["r²SCAN single point with independent-particle optics (5 atoms, 600 k-points, 150-point k-mesh for the optics, 71 bands, k·p interpolation between the k-points): 41 s on 4 vCPUs (Intel Xeon)."]}}